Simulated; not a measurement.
{"formula": "CaAlTaO5", "space_group": "C2/c", "property": "surface energy and band edges", "of": {"face": "(1 1 -2)", "termination": "O, with O at 0.84 Å and CaAlO at 1.66 Å beneath it as cut"}, "method": {"name": "r²SCAN on a slab, with HSE06 for the band edges that are marked so", "program": "dft", "known_error": "In our tests on ten faces, ionisation energies were on average 0.4 eV off in HSE06 and 0.8 in r²SCAN, and up to 1.1 and 1.7 too low (MgO), and seven faces' affinities 0.3 and 0.4 eV off on average, and up to 0.9 and 1.2; the surface energy is untested."}, "notes": ["The band edges are the crystal's own, and leave out the face's states in the gap.", "The cut isn't flat, but goes round some atoms.", "The cut breaks 10.0 Ca–O (2.45 to 2.72 Å) and 6.7 Ta–O (1.96 to 2.00 Å) bonds per nm², for the two new faces together.", "The slab is bare and stoichiometric. A learned potential (PET-OMat) chose its cut and starting positions, from which r²SCAN relaxed it, with its middle held. A reconstruction may have been missed.", "The values leave out spin–orbit coupling.", "The remaining notes are on the crystal's structure and ground state.", "In a wide-gap oxide of Ti, V, Nb, Ta, Mo or W, the gap in r²SCAN is typically 0 to 15% below the measured edge of absorption, by our tests."], "caution": "Some of these results are doubtful; see the notes after them.", "structure": {"cell": {"a": 6.719, "b": 8.939, "c": 7.368, "beta": 114.4}, "sites": [["Ca", "4e", 0, 0.3325, 0.25], ["Al", "4e", 0, 0.6835, 0.25], ["Ta", "4a", 0, 0, 0], ["O", "4e", 0, 0.0744, 0.25], ["O", "8f", 0.1037, 0.2038, 0.6128], ["O", "8f", 0.1913, 0.4419, 0.9127]], "relaxed_in": "r²SCAN", "starting_structure": "a calculated one from the Materials Project", "slab": {"atoms": 96, "thickness_A": 20.2, "surface_cell": {"a": 5.59, "b": 10.7, "gamma": 86.5}}}, "values": {"surface_energy_J_per_m2": 1.22, "ionisation_energy_eV": 7.97, "electron_affinity_eV": 3.48, "ionisation_energy_hse06_eV": 8.77, "electron_affinity_hse06_eV": 3.19, "gap_at_face_eV": 4.15, "filled_surface_states_above_valence_top_eV": 0.33, "tensile_surface_stress_averaged_over_directions_N_per_m": 1.0, "outer_atoms_move_out_from_slab_middle_A": {"O": -0.77}}, "ground_state": {"method": "r²SCAN", "program": "dft", "energy_above_hull_meV_per_atom": 7, "magnetic_order": "none"}, "notes_on_the_results": {"notes": ["Relaxing forms new Ta–O bonds of 1.91 Å in place of severed ones.", "It moves O atoms by up to 1.6 Å, so the values are of a face that has rearranged, and may no longer end as it was cut."]}, "run_times": {"this_property": ["The learned potential PET-OMat, first guess at the structure, which DFT may not use (16 atoms): 9 s on 4 vCPUs (Intel Xeon).", "The learned potential PET-OMat, screening and relaxations of candidate slabs, 3 runs (at most 128 atoms): from 3.4 min (1 face) to 23 min (15 faces) on 16 vCPUs (AMD EPYC), summing to 32 min.", "r²SCAN relaxation in a fixed cell, 6 runs (cell with vacuum): from 23 s (64 atoms, 6 k-points, 5 steps) to 77 s (96 atoms, 6 k-points, 8 steps) on 16 vCPUs (AMD EPYC), summing to 4.4 min.", "r²SCAN single point, 9 runs (cell with vacuum): from 11 s (48 atoms, 6 k-points) to 47 s (96 atoms, 9 k-points) on 16 vCPUs (AMD EPYC), summing to 3.8 min.", "r²SCAN single point, 3 runs: from 5 s (16 atoms, 64 k-points) to 19 s (16 atoms, 60 k-points) on 4 vCPUs, summing to 37 s.", "r²SCAN single point with band energies, 3 runs (cell with vacuum): from 54 s (64 atoms, 12 k-points, bands at 29 k-points) to 2.3 min (96 atoms, 9 k-points, bands at 16 k-points) on 16 vCPUs (AMD EPYC), summing to 4.6 min.", "r²SCAN single point with band energies, 2 runs (16 atoms, bands at 1 k-point): 8 s (45 k-points) and 9 s (30 k-points) on 4 vCPUs (AMD EPYC).", "HSE06 single point with band energies (16 atoms, 30 k-points, bands at 2 k-points): 17 s on 16 vCPUs (Intel Xeon).", "HSE06 single point, 3 runs (cell with vacuum): from 7.0 min (48 atoms, 6 k-points) to 94 min (64 atoms, 6 k-points) on 16 vCPUs (AMD EPYC), summing to 2.8 h.", "Together these used 56 vCPU-hours.", "These runs were for 3 cuts of its faces together."]}}